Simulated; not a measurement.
{"material": "amorphous La₀.₇Be₀.₃O₁.₃₅ on 4H-SiC", "family": "amorphous insulators on GaN and silicon carbide", "design": {"channel": "4H-SiC", "host": "La", "guest": "Be", "share": 0.3, "nitrogen": 0}, "what": "one periodic stack of amorphous La₀.₇Be₀.₃O₁.₃₅ and 4H-SiC(0001), with two interfaces", "formula": "Be12La28C120H24O66Si120", "method": "Quenched from the melt with the learned potential PET-MAD, and partly relaxed in r²SCAN with the channel's inner planes held. The barriers use this stack's line-up, HSE06 edges for the channel, and dielectric-dependent PBE0 edges for the vibrating glass. The channel is two mirrored halves, whose backs are capped with hydrogen and face each other across a gap.", "check_against_measurements": {"summary": "Barriers for holes were compared with 18 photoemission values from three groups, mostly of simple oxides on GaN. A change of insulator within one group's values was 0.63 eV off, against 1.03 eV for predicting no change, but among the metal oxides alone it was hardly better than predicting no change. Barriers for electrons failed the same check (1.6 eV off, no better than no change), and oxynitrides, the interface's own dipole and the other properties are unchecked.", "properties": {"barrier for holes": {"bar": "missed, with an error in a change of 0.63 eV, where 0.5 was allowed and predicting no change gives 1.03", "least_change_taken_as_resolved": "0.65 eV"}}, "failed": {"barrier for electrons": "an error in a change of 1.63 eV, against a bar of 0.50 and 1.60 for predicting no change"}}, "known_limit": "Against 12 measured cases on GaN and SiC, ten of this method's conduction edges were within about 0.8 eV, as often high as low. MgO's was about 3 eV too low, and that of an oxide of Al and Ti 1.5 eV too high. So a change in the barrier for electrons between insulators was no better than predicting none.", "caveats": ["By our own rule, a cell is partly crystallised if its cations' strongest Bragg peak is over half a perfect crystal's. Glassy ones have 0.15 to 0.4 of it, and some lie between.", "The hybrid's gaps of these glasses can miss those of real films by about 2 eV either way. Silica's is 9.9 eV against a measured 8.9 (Afanas'ev and Stesmans, 2000), and MgO's barriers on GaN are 2.3 eV for holes and 0.1 for electrons, against a measured 1.2 and 2.8 (Supardan and colleagues, 2019)."], "quench_ps": 14.1, "partly_crystallised": false, "strongest_bragg_peak_of_the_cations": 0.248, "barriers_ev": {"electrons": 0.738, "holes": 1.796}, "r2scan_gap_at_one_k_point_ev": 1.159, "largest_force_left_ev_angstrom": 0.277, "structure_from_learned_potential": {"lattice_angstrom": [[9.228, 5.328, 0.0], [-9.228, 5.328, 0.0], [0.0, 0.0, 45.73]], "sites_fractional": [["Si", 1.0, 0.4979, 0.5982], ["Si", 0.1704, 0.8392, 0.5979], ["Si", 0.0022, 0.0019, 0.5989], ["Si", 0.1626, 0.333, 0.599], ["Si", 0.3301, 0.6675, 0.6017], ["Si", 0.3353, 0.1697, 0.5972], ["Si", 0.4961, 0.4981, 0.6], ["Si", 0.6675, 0.8348, 0.6028], ["Si", 0.4983, 0.0024, 0.5999], ["Si", 0.6691, 0.3416, 0.6005], ["Si", 0.8446, 0.6736, 0.6002], ["Si", 0.8332, 0.1699, 0.599], ["C", 0.1664, 0.6687, 0.5862], ["C", 0.3356, 0.0025, 0.5842], ["C", 0.1669, 0.169, 0.5854], ["C", 0.3311, 0.5015, 0.5865], ["C", 0.5008, 0.8344, 0.5878], ["C", 0.5018, 0.3367, 0.5852], ["C", 0.6695, 0.6682, 0.5884], ["C", 0.8326, 0.0006, 0.587], ["C", 0.666, 0.1701, 0.5868], ["C", 0.8361, 0.5043, 0.5859], ["C", 0.0035, 0.8377, 0.5846], ["C", 0.9987, 0.3326, 0.5842], ["Si", 0.1668, 0.667, 0.5444], ["Si", 0.3339, 0.0002, 0.5436], ["Si", 0.1664, 0.1671, 0.544], ["Si", 0.3328, 0.5005, 0.5447], ["Si", 0.5003, 0.8333, 0.5452], ["Si", 0.5006, 0.3342, 0.5441], ["Si", 0.6672, 0.6672, 0.5453], ["Si", 0.8326, 0.9996, 0.5448], ["Si", 0.6663, 0.1673, 0.5447], ["Si", 0.8335, 0.5008, 0.5443], ["Si", 0.0003, 0.8338, 0.5438], ["Si", 0.9997, 0.333, 0.5436], ["C", 0.1667, 0.5, 0.5306], ["C", 0.3333, 0.8333, 0.5306], ["C", 0.1667, 1.0, 0.5306], ["C", 0.3333, 0.3333, 0.5306], ["C", 0.5, 0.6667, 0.5306], ["C", 0.5, 0.1667, 0.5306], ["C", 0.6667, 0.5, 0.5306], ["C", 0.8333, 0.8333, 0.5306], ["C", 0.6667, 1.0, 0.5306], ["C", 0.8333, 0.3333, 0.5306], ["C", 0.0, 0.6667, 0.5306], ["C", 0.0, 0.1667, 0.5306], ["Si", 0.1667, 0.5, 0.4891], ["Si", 0.3333, 0.8333, 0.4891], ["Si", 0.1667, 1.0, 0.4891], ["Si", 0.3333, 0.3333, 0.4891], ["Si", 0.5, 0.6667, 0.4891], ["Si", 0.5, 0.1667, 0.4891], ["Si", 0.6667, 0.5, 0.4891], ["Si", 0.8333, 0.8333, 0.4891], ["Si", 0.6667, 1.0, 0.4891], ["Si", 0.8333, 0.3333, 0.4891], ["Si", 0.0, 0.6667, 0.4891], ["Si", 0.0, 0.1667, 0.4891], ["C", 0.1667, 0.6667, 0.4753], ["C", 0.3333, 0.0, 0.4753], ["C", 0.1667, 0.1667, 0.4753], ["C", 0.3333, 0.5, 0.4753], ["C", 0.5, 0.8333, 0.4753], ["C", 0.5, 0.3333, 0.4753], ["C", 0.6667, 0.6667, 0.4753], ["C", 0.8333, 0.0, 0.4753], ["C", 0.6667, 0.1667, 0.4753], ["C", 0.8333, 0.5, 0.4753], ["C", 0.0, 0.8333, 0.4753], ["C", 0.0, 0.3333, 0.4753], ["Si", 0.1667, 0.6667, 0.4341], ["Si", 0.3333, 0.0, 0.4341], ["Si", 0.1667, 0.1667, 0.4341], ["Si", 0.3333, 0.5, 0.4341], ["Si", 0.5, 0.8333, 0.4341], ["Si", 0.5, 0.3333, 0.4341], ["Si", 0.6667, 0.6667, 0.4341], ["Si", 0.8333, 0.0, 0.4341], ["Si", 0.6667, 0.1667, 0.4341], ["Si", 0.8333, 0.5, 0.4341], ["Si", 0.0, 0.8333, 0.4341], ["Si", 0.0, 0.3333, 0.4341], ["C", 1.0, 0.5, 0.4204], ["C", 0.1667, 0.8333, 0.4204], ["C", 0.0, 0.0, 0.4204], ["C", 0.1667, 0.3333, 0.4204], ["C", 0.3333, 0.6667, 0.4204], ["C", 0.3333, 0.1667, 0.4204], ["C", 0.5, 0.5, 0.4204], ["C", 0.6667, 0.8333, 0.4204], ["C", 0.5, 1.0, 0.4204], ["C", 0.6667, 0.3333, 0.4204], ["C", 0.8333, 0.6667, 0.4204], ["C", 0.8333, 0.1667, 0.4204], ["Si", 1.0, 0.5, 0.379], ["Si", 0.1667, 0.8333, 0.379], ["Si", 0.0, 0.0, 0.379], ["Si", 0.1667, 0.3333, 0.379], ["Si", 0.3333, 0.6667, 0.379], ["Si", 0.3333, 0.1667, 0.379], ["Si", 0.5, 0.5, 0.379], ["Si", 0.6667, 0.8333, 0.379], ["Si", 0.5, 1.0, 0.379], ["Si", 0.6667, 0.3333, 0.379], ["Si", 0.8333, 0.6667, 0.379], ["Si", 0.8333, 0.1667, 0.379], ["C", 0.1667, 0.6667, 0.3652], ["C", 0.3333, 0.0, 0.3652], ["C", 0.1667, 0.1667, 0.3652], ["C", 0.3333, 0.5, 0.3652], ["C", 0.5, 0.8333, 0.3652], ["C", 0.5, 0.3333, 0.3652], ["C", 0.6667, 0.6667, 0.3652], ["C", 0.8333, 0.0, 0.3652], ["C", 0.6667, 0.1667, 0.3652], ["C", 0.8333, 0.5, 0.3652], ["C", 0.0, 0.8333, 0.3652], ["C", 0.0, 0.3333, 0.3652], ["H", 0.1667, 0.6667, 0.3418], ["H", 0.3333, 0.0, 0.3418], ["H", 0.1667, 0.1667, 0.3418], ["H", 0.3333, 0.5, 0.3418], ["H", 0.5, 0.8333, 0.3418], ["H", 0.5, 0.3333, 0.3418], ["H", 0.6667, 0.6667, 0.3418], ["H", 0.8333, 0.0, 0.3418], ["H", 0.6667, 0.1667, 0.3418], ["H", 0.8333, 0.5, 0.3418], ["H", 0.0, 0.8333, 0.3418], ["H", 0.0, 0.3333, 0.3418], ["Si", 0.9959, 0.4983, 0.9978], ["Si", 0.1646, 0.8315, 0.9979], ["Si", 0.9999, 0.9989, 0.0029], ["Si", 0.1633, 0.3299, 0.9995], ["Si", 0.3319, 0.6672, 0.9983], ["Si", 0.3347, 0.1673, 0.9983], ["Si", 0.5005, 0.5044, 0.0002], ["Si", 0.6655, 0.8343, 0.0011], ["Si", 0.4978, 0.0031, 0.0027], ["Si", 0.6635, 0.3313, 0.9988], ["Si", 0.8291, 0.6674, 0.0006], ["Si", 0.8312, 0.1674, 0.9996], ["C", 0.1643, 0.6649, 0.0125], ["C", 0.3286, 0.9995, 0.014], ["C", 0.1685, 0.1665, 0.0136], ["C", 0.3311, 0.4999, 0.013], ["C", 0.4984, 0.834, 0.0137], ["C", 0.4992, 0.3351, 0.0131], ["C", 0.6653, 0.669, 0.0151], ["C", 0.8319, 0.0012, 0.0141], ["C", 0.667, 0.1689, 0.0146], ["C", 0.8301, 0.4994, 0.0127], ["C", 0.9986, 0.8309, 0.0139], ["C", 0.9979, 0.3332, 0.0132], ["Si", 0.1662, 0.6661, 0.0541], ["Si", 0.3317, 0.9998, 0.0549], ["Si", 0.1674, 0.1665, 0.055], ["Si", 0.3327, 0.5001, 0.0545], ["Si", 0.4993, 0.8328, 0.0551], ["Si", 0.4999, 0.3335, 0.0546], ["Si", 0.6664, 0.6668, 0.0556], ["Si", 0.8334, 0.0004, 0.0554], ["Si", 0.6673, 0.1678, 0.0553], ["Si", 0.8327, 0.4996, 0.0545], ["Si", 0.0001, 0.833, 0.0551], ["Si", 0.9997, 0.3338, 0.0546], ["C", 0.1667, 0.5, 0.0687], ["C", 0.3333, 0.8333, 0.0687], ["C", 0.1667, 1.0, 0.0687], ["C", 0.3333, 0.3333, 0.0687], ["C", 0.5, 0.6667, 0.0687], ["C", 0.5, 0.1667, 0.0687], ["C", 0.6667, 0.5, 0.0687], ["C", 0.8333, 0.8333, 0.0687], ["C", 0.6667, 1.0, 0.0687], ["C", 0.8333, 0.3333, 0.0687], ["C", 0.0, 0.6667, 0.0687], ["C", 0.0, 0.1667, 0.0687], ["Si", 0.1667, 0.5, 0.1101], ["Si", 0.3333, 0.8333, 0.1101], ["Si", 0.1667, 1.0, 0.1101], ["Si", 0.3333, 0.3333, 0.1101], ["Si", 0.5, 0.6667, 0.1101], ["Si", 0.5, 0.1667, 0.1101], ["Si", 0.6667, 0.5, 0.1101], ["Si", 0.8333, 0.8333, 0.1101], ["Si", 0.6667, 1.0, 0.1101], ["Si", 0.8333, 0.3333, 0.1101], ["Si", 0.0, 0.6667, 0.1101], ["Si", 0.0, 0.1667, 0.1101], ["C", 0.1667, 0.6667, 0.1239], ["C", 0.3333, 0.0, 0.1239], ["C", 0.1667, 0.1667, 0.1239], ["C", 0.3333, 0.5, 0.1239], ["C", 0.5, 0.8333, 0.1239], ["C", 0.5, 0.3333, 0.1239], ["C", 0.6667, 0.6667, 0.1239], ["C", 0.8333, 0.0, 0.1239], ["C", 0.6667, 0.1667, 0.1239], ["C", 0.8333, 0.5, 0.1239], ["C", 0.0, 0.8333, 0.1239], ["C", 0.0, 0.3333, 0.1239], ["Si", 0.1667, 0.6667, 0.1652], ["Si", 0.3333, 0.0, 0.1652], ["Si", 0.1667, 0.1667, 0.1652], ["Si", 0.3333, 0.5, 0.1652], ["Si", 0.5, 0.8333, 0.1652], ["Si", 0.5, 0.3333, 0.1652], ["Si", 0.6667, 0.6667, 0.1652], ["Si", 0.8333, 0.0, 0.1652], ["Si", 0.6667, 0.1667, 0.1652], ["Si", 0.8333, 0.5, 0.1652], ["Si", 0.0, 0.8333, 0.1652], ["Si", 0.0, 0.3333, 0.1652], ["C", 1.0, 0.5, 0.1788], ["C", 0.1667, 0.8333, 0.1788], ["C", 0.0, 0.0, 0.1788], ["C", 0.1667, 0.3333, 0.1788], ["C", 0.3333, 0.6667, 0.1788], ["C", 0.3333, 0.1667, 0.1788], ["C", 0.5, 0.5, 0.1788], ["C", 0.6667, 0.8333, 0.1788], ["C", 0.5, 1.0, 0.1788], ["C", 0.6667, 0.3333, 0.1788], ["C", 0.8333, 0.6667, 0.1788], ["C", 0.8333, 0.1667, 0.1788], ["Si", 1.0, 0.5, 0.2202], ["Si", 0.1667, 0.8333, 0.2202], ["Si", 0.0, 0.0, 0.2202], ["Si", 0.1667, 0.3333, 0.2202], ["Si", 0.3333, 0.6667, 0.2202], ["Si", 0.3333, 0.1667, 0.2202], ["Si", 0.5, 0.5, 0.2202], ["Si", 0.6667, 0.8333, 0.2202], ["Si", 0.5, 1.0, 0.2202], ["Si", 0.6667, 0.3333, 0.2202], ["Si", 0.8333, 0.6667, 0.2202], ["Si", 0.8333, 0.1667, 0.2202], ["C", 0.1667, 0.6667, 0.234], ["C", 0.3333, 0.0, 0.234], ["C", 0.1667, 0.1667, 0.234], ["C", 0.3333, 0.5, 0.234], ["C", 0.5, 0.8333, 0.234], ["C", 0.5, 0.3333, 0.234], ["C", 0.6667, 0.6667, 0.234], ["C", 0.8333, 0.0, 0.234], ["C", 0.6667, 0.1667, 0.234], ["C", 0.8333, 0.5, 0.234], ["C", 0.0, 0.8333, 0.234], ["C", 0.0, 0.3333, 0.234], ["H", 0.1667, 0.6667, 0.2574], ["H", 0.3333, 0.0, 0.2574], ["H", 0.1667, 0.1667, 0.2574], ["H", 0.3333, 0.5, 0.2574], ["H", 0.5, 0.8333, 0.2574], ["H", 0.5, 0.3333, 0.2574], ["H", 0.6667, 0.6667, 0.2574], ["H", 0.8333, 0.0, 0.2574], ["H", 0.6667, 0.1667, 0.2574], ["H", 0.8333, 0.5, 0.2574], ["H", 0.0, 0.8333, 0.2574], ["H", 0.0, 0.3333, 0.2574], ["O", 0.8594, 0.6916, 0.7998], ["O", 0.6011, 0.4761, 0.7466], ["O", 0.9981, 0.4721, 0.6336], ["O", 0.0704, 0.5316, 0.9062], ["O", 0.4579, 0.5887, 0.6914], ["O", 0.5516, 0.8505, 0.8328], ["O", 0.647, 0.3088, 0.9629], ["O", 0.3952, 0.7544, 0.7421], ["La", 0.5008, 0.882, 0.9305], ["La", 0.9478, 0.1271, 0.8596], ["O", 0.0583, 0.8694, 0.6817], ["La", 0.3936, 0.5246, 0.7407], ["La", 0.6267, 0.7546, 0.8748], ["O", 0.1574, 0.104, 0.8569], ["O", 0.3349, 0.1603, 0.6329], ["La", 0.0393, 0.5933, 0.6773], ["La", 0.2374, 0.4691, 0.9264], ["O", 0.8628, 0.6104, 0.7031], ["La", 0.0717, 0.8906, 0.8289], ["O", 0.8439, 0.8913, 0.844], ["O", 0.3564, 0.172, 0.9627], ["Be", 0.0291, 0.8589, 0.6469], ["O", 0.6201, 0.2479, 0.7306], ["O", 0.038, 0.9272, 0.9136], ["La", 0.8558, 0.5706, 0.7568], ["Be", 0.3295, 0.0175, 0.6454], ["O", 0.0045, 0.988, 0.635], ["Be", 0.2276, 0.7015, 0.7317], ["O", 0.1772, 0.2975, 0.7171], ["Be", 0.2188, 0.9133, 0.6901], ["La", 0.85, 0.3148, 0.9225], ["O", 0.1949, 0.5381, 0.8222], ["Be", 0.9971, 0.3307, 0.6468], ["O", 0.1775, 0.8648, 0.6343], ["O", 0.9893, 0.6781, 0.8574], ["La", 0.1952, 0.6612, 0.8639], ["O", 0.1518, 0.8238, 0.9629], ["La", 0.0818, 0.146, 0.7631], ["La", 0.5695, 0.4204, 0.9238], ["O", 0.3562, 0.3621, 0.9009], ["La", 0.4517, 0.7923, 0.6769], ["O", 0.3185, 0.6688, 0.6372], ["O", 0.9864, 0.3267, 0.682], ["Be", 0.1135, 0.8653, 0.7591], ["O", 0.5348, 0.0384, 0.7885], ["La", 0.3377, 0.4131, 0.823], ["La", 0.7554, 0.4891, 0.8417], ["Be", 0.9362, 0.7863, 0.7049], ["O", 0.3196, 0.3192, 0.7772], ["O", 0.9794, 0.4893, 0.9624], ["La", 0.9813, 0.69, 0.9259], ["O", 0.6718, 0.8382, 0.6395], ["O", 0.5226, 0.5337, 0.9648], ["O", 0.9137, 0.2347, 0.7582], ["O", 0.4487, 0.6153, 0.7895], ["O", 0.8134, 0.6749, 0.965], ["O", 0.719, 0.9858, 0.9015], ["La", 0.6804, 0.0672, 0.7456], ["O", 0.1383, 0.3203, 0.6351], ["O", 0.6709, 0.8303, 0.9649], ["O", 0.4753, 0.0053, 0.6359], ["O", 0.1402, 0.734, 0.7593], ["La", 0.2604, 0.1132, 0.9001], ["La", 0.3547, 0.777, 0.7925], ["O", 0.3421, 0.6744, 0.9628], ["La", 0.6925, 0.7728, 0.8024], ["O", 0.5128, 0.2602, 0.8303], ["O", 0.6761, 0.3615, 0.6358], ["O", 0.7699, 0.4571, 0.8995], ["La", 0.863, 0.0325, 0.671], ["Be", 0.67, 0.6852, 0.9527], ["La", 0.6109, 0.2007, 0.6737], ["O", 0.238, 0.7876, 0.701], ["O", 0.7598, 0.3938, 0.7923], ["Be", 0.8417, 0.8621, 0.7351], ["O", 0.8847, 0.6988, 0.6362], ["Be", 0.0878, 0.3754, 0.7098], ["O", 0.8244, 0.1566, 0.9641], ["La", 0.5558, 0.0689, 0.8419], ["O", 0.3491, 0.0514, 0.6799], ["O", 0.8196, 0.2534, 0.8444], ["La", 0.4985, 0.2417, 0.7802], ["La", 0.6711, 0.6051, 0.6695], ["O", 0.8444, 0.1839, 0.6352], ["O", 0.9798, 0.8443, 0.7392], ["O", 0.4896, 0.1276, 0.9167], ["La", 0.9063, 0.0154, 0.9363], ["O", 0.5885, 0.5705, 0.8407], ["O", 0.6808, 0.6808, 0.9187], ["La", 0.9611, 0.3615, 0.8016], ["O", 0.2962, 0.8894, 0.8405], ["O", 0.7919, 0.9228, 0.7588], ["Be", 0.5876, 0.3697, 0.7221], ["O", 0.0152, 0.2261, 0.908], ["O", 0.3943, 0.7017, 0.8957], ["Be", 0.4881, 0.1473, 0.9513], ["O", 0.0602, 0.2194, 0.8114], ["O", 0.1375, 0.529, 0.722], ["O", 0.4807, 0.4831, 0.6356], ["O", 0.1794, 0.9939, 0.7798], ["O", 0.1563, 0.3123, 0.9646], ["O", 0.4956, 0.0193, 0.9676], ["La", 0.3105, 0.3112, 0.6697], ["O", 0.5361, 0.3691, 0.691], ["O", 0.8031, 0.8273, 0.7025], ["O", 0.6612, 0.0192, 0.6939]]}, "structure_after_r2scan": {"lattice_angstrom": [[9.228, 5.328, 0.0], [-9.228, 5.328, 0.0], [0.0, 0.0, 45.73]], "sites_fractional": [["Si", 0.9997, 0.4941, 0.5983], ["Si", 0.1704, 0.8365, 0.5975], ["Si", 0.0029, 0.9988, 0.5987], ["Si", 0.1628, 0.3301, 0.5986], ["Si", 0.3302, 0.6651, 0.6018], ["Si", 0.3356, 0.1673, 0.5977], ["Si", 0.496, 0.4957, 0.5996], ["Si", 0.6672, 0.8317, 0.6025], ["Si", 0.4981, 0.9998, 0.5994], ["Si", 0.6692, 0.3394, 0.6002], ["Si", 0.8445, 0.6705, 0.5995], ["Si", 0.833, 0.1667, 0.5987], ["C", 0.166, 0.6658, 0.5862], ["C", 0.3355, 0.0007, 0.584], ["C", 0.1675, 0.1664, 0.5853], ["C", 0.3311, 0.4996, 0.5863], ["C", 0.5007, 0.832, 0.5876], ["C", 0.5015, 0.3341, 0.5851], ["C", 0.6694, 0.6657, 0.588], ["C", 0.833, 0.998, 0.5868], ["C", 0.6662, 0.1679, 0.5866], ["C", 0.8366, 0.5014, 0.5856], ["C", 0.0036, 0.8352, 0.5842], ["C", 0.9988, 0.3299, 0.584], ["Si", 0.1666, 0.6663, 0.5445], ["Si", 0.3339, 0.0001, 0.5436], ["Si", 0.1666, 0.1666, 0.5441], ["Si", 0.3327, 0.5001, 0.5448], ["Si", 0.5002, 0.8328, 0.5453], ["Si", 0.5004, 0.3335, 0.5442], ["Si", 0.6672, 0.6666, 0.5453], ["Si", 0.8328, 0.9992, 0.5448], ["Si", 0.6663, 0.167, 0.5447], ["Si", 0.8337, 0.5003, 0.5444], ["Si", 0.0004, 0.8335, 0.5437], ["Si", 0.9997, 0.3326, 0.5436], ["C", 0.1667, 0.5, 0.5306], ["C", 0.3333, 0.8333, 0.5306], ["C", 0.1667, 1.0, 0.5306], ["C", 0.3333, 0.3333, 0.5306], ["C", 0.5, 0.6667, 0.5306], ["C", 0.5, 0.1667, 0.5306], ["C", 0.6667, 0.5, 0.5306], ["C", 0.8333, 0.8333, 0.5306], ["C", 0.6667, 1.0, 0.5306], ["C", 0.8333, 0.3333, 0.5306], ["C", 0.0, 0.6667, 0.5306], ["C", 0.0, 0.1667, 0.5306], ["Si", 0.1667, 0.5, 0.4891], ["Si", 0.3333, 0.8333, 0.4891], ["Si", 0.1667, 1.0, 0.4891], ["Si", 0.3333, 0.3333, 0.4891], ["Si", 0.5, 0.6667, 0.4891], ["Si", 0.5, 0.1667, 0.4891], ["Si", 0.6667, 0.5, 0.4891], ["Si", 0.8333, 0.8333, 0.4891], ["Si", 0.6667, 1.0, 0.4891], ["Si", 0.8333, 0.3333, 0.4891], ["Si", 0.0, 0.6667, 0.4891], ["Si", 0.0, 0.1667, 0.4891], ["C", 0.1667, 0.6667, 0.4753], ["C", 0.3333, 0.0, 0.4753], ["C", 0.1667, 0.1667, 0.4753], ["C", 0.3333, 0.5, 0.4753], ["C", 0.5, 0.8333, 0.4753], ["C", 0.5, 0.3333, 0.4753], ["C", 0.6667, 0.6667, 0.4753], ["C", 0.8333, 0.0, 0.4753], ["C", 0.6667, 0.1667, 0.4753], ["C", 0.8333, 0.5, 0.4753], ["C", 0.0, 0.8333, 0.4753], ["C", 0.0, 0.3333, 0.4753], ["Si", 0.1667, 0.6667, 0.4341], ["Si", 0.3333, 0.0, 0.4341], ["Si", 0.1667, 0.1667, 0.4341], ["Si", 0.3333, 0.5, 0.4341], ["Si", 0.5, 0.8333, 0.4341], ["Si", 0.5, 0.3333, 0.4341], ["Si", 0.6667, 0.6667, 0.4341], ["Si", 0.8333, 0.0, 0.4341], ["Si", 0.6667, 0.1667, 0.4341], ["Si", 0.8333, 0.5, 0.4341], ["Si", 0.0, 0.8333, 0.4341], ["Si", 0.0, 0.3333, 0.4341], ["C", 1.0, 0.5, 0.4204], ["C", 0.1667, 0.8333, 0.4204], ["C", 0.0, 0.0, 0.4204], ["C", 0.1667, 0.3333, 0.4204], ["C", 0.3333, 0.6667, 0.4204], ["C", 0.3333, 0.1667, 0.4204], ["C", 0.5, 0.5, 0.4204], ["C", 0.6667, 0.8333, 0.4204], ["C", 0.5, 1.0, 0.4204], ["C", 0.6667, 0.3333, 0.4204], ["C", 0.8333, 0.6667, 0.4204], ["C", 0.8333, 0.1667, 0.4204], ["Si", 1.0, 0.5, 0.379], ["Si", 0.1667, 0.8333, 0.379], ["Si", 0.0, 0.0, 0.379], ["Si", 0.1667, 0.3333, 0.379], ["Si", 0.3333, 0.6667, 0.379], ["Si", 0.3333, 0.1667, 0.379], ["Si", 0.5, 0.5, 0.379], ["Si", 0.6667, 0.8333, 0.379], ["Si", 0.5, 1.0, 0.379], ["Si", 0.6667, 0.3333, 0.379], ["Si", 0.8333, 0.6667, 0.379], ["Si", 0.8333, 0.1667, 0.379], ["C", 0.1667, 0.6667, 0.3652], ["C", 0.3333, 0.0, 0.3652], ["C", 0.1667, 0.1667, 0.3652], ["C", 0.3333, 0.5, 0.3652], ["C", 0.5, 0.8333, 0.3652], ["C", 0.5, 0.3333, 0.3652], ["C", 0.6667, 0.6667, 0.3652], ["C", 0.8333, 0.0, 0.3652], ["C", 0.6667, 0.1667, 0.3652], ["C", 0.8333, 0.5, 0.3652], ["C", 0.0, 0.8333, 0.3652], ["C", 0.0, 0.3333, 0.3652], ["H", 0.1667, 0.6667, 0.3418], ["H", 0.3333, 0.0, 0.3418], ["H", 0.1667, 0.1667, 0.3418], ["H", 0.3333, 0.5, 0.3418], ["H", 0.5, 0.8333, 0.3418], ["H", 0.5, 0.3333, 0.3418], ["H", 0.6667, 0.6667, 0.3418], ["H", 0.8333, 0.0, 0.3418], ["H", 0.6667, 0.1667, 0.3418], ["H", 0.8333, 0.5, 0.3418], ["H", 0.0, 0.8333, 0.3418], ["H", 0.0, 0.3333, 0.3418], ["Si", 0.9966, 0.4993, 0.9979], ["Si", 0.1674, 0.8328, 0.9983], ["Si", 0.0012, 0.9995, 0.0088], ["Si", 0.1634, 0.3341, 0.9988], ["Si", 0.3344, 0.6699, 0.998], ["Si", 0.3357, 0.1669, 0.9984], ["Si", 0.5008, 0.5024, 0.9994], ["Si", 0.6641, 0.8311, 0.0007], ["Si", 0.498, 0.0028, 0.0023], ["Si", 0.6633, 0.3297, 0.9989], ["Si", 0.8292, 0.6658, 0.0003], ["Si", 0.8321, 0.1669, 0.9988], ["C", 0.1657, 0.6657, 0.0124], ["C", 0.3296, 0.9999, 0.0142], ["C", 0.1685, 0.1682, 0.0129], ["C", 0.3326, 0.5008, 0.0125], ["C", 0.5002, 0.8351, 0.0136], ["C", 0.499, 0.3343, 0.0131], ["C", 0.6653, 0.6671, 0.0147], ["C", 0.8326, 0.9997, 0.0135], ["C", 0.6682, 0.1676, 0.0142], ["C", 0.8305, 0.4992, 0.0127], ["C", 0.9992, 0.8311, 0.0138], ["C", 0.9976, 0.3331, 0.0129], ["Si", 0.1669, 0.6662, 0.054], ["Si", 0.3325, 0.9998, 0.055], ["Si", 0.1682, 0.1677, 0.0556], ["Si", 0.3329, 0.5006, 0.0542], ["Si", 0.4993, 0.8327, 0.0549], ["Si", 0.5001, 0.3335, 0.0545], ["Si", 0.6656, 0.6659, 0.0553], ["Si", 0.8325, 1.0, 0.0559], ["Si", 0.6677, 0.1679, 0.055], ["Si", 0.8322, 0.4991, 0.0543], ["Si", 0.0, 0.8321, 0.0558], ["Si", 0.9994, 0.3342, 0.0543], ["C", 0.1667, 0.5, 0.0687], ["C", 0.3333, 0.8333, 0.0687], ["C", 0.1667, 1.0, 0.0687], ["C", 0.3333, 0.3333, 0.0687], ["C", 0.5, 0.6667, 0.0687], ["C", 0.5, 0.1667, 0.0687], ["C", 0.6667, 0.5, 0.0687], ["C", 0.8333, 0.8333, 0.0687], ["C", 0.6667, 1.0, 0.0687], ["C", 0.8333, 0.3333, 0.0687], ["C", 0.0, 0.6667, 0.0687], ["C", 0.0, 0.1667, 0.0687], ["Si", 0.1667, 0.5, 0.1101], ["Si", 0.3333, 0.8333, 0.1101], ["Si", 0.1667, 1.0, 0.1101], ["Si", 0.3333, 0.3333, 0.1101], ["Si", 0.5, 0.6667, 0.1101], ["Si", 0.5, 0.1667, 0.1101], ["Si", 0.6667, 0.5, 0.1101], ["Si", 0.8333, 0.8333, 0.1101], ["Si", 0.6667, 1.0, 0.1101], ["Si", 0.8333, 0.3333, 0.1101], ["Si", 0.0, 0.6667, 0.1101], ["Si", 0.0, 0.1667, 0.1101], ["C", 0.1667, 0.6667, 0.1239], ["C", 0.3333, 0.0, 0.1239], ["C", 0.1667, 0.1667, 0.1239], ["C", 0.3333, 0.5, 0.1239], ["C", 0.5, 0.8333, 0.1239], ["C", 0.5, 0.3333, 0.1239], ["C", 0.6667, 0.6667, 0.1239], ["C", 0.8333, 0.0, 0.1239], ["C", 0.6667, 0.1667, 0.1239], ["C", 0.8333, 0.5, 0.1239], ["C", 0.0, 0.8333, 0.1239], ["C", 0.0, 0.3333, 0.1239], ["Si", 0.1667, 0.6667, 0.1652], ["Si", 0.3333, 0.0, 0.1652], ["Si", 0.1667, 0.1667, 0.1652], ["Si", 0.3333, 0.5, 0.1652], ["Si", 0.5, 0.8333, 0.1652], ["Si", 0.5, 0.3333, 0.1652], ["Si", 0.6667, 0.6667, 0.1652], ["Si", 0.8333, 0.0, 0.1652], ["Si", 0.6667, 0.1667, 0.1652], ["Si", 0.8333, 0.5, 0.1652], ["Si", 0.0, 0.8333, 0.1652], ["Si", 0.0, 0.3333, 0.1652], ["C", 1.0, 0.5, 0.1788], ["C", 0.1667, 0.8333, 0.1788], ["C", 0.0, 0.0, 0.1788], ["C", 0.1667, 0.3333, 0.1788], ["C", 0.3333, 0.6667, 0.1788], ["C", 0.3333, 0.1667, 0.1788], ["C", 0.5, 0.5, 0.1788], ["C", 0.6667, 0.8333, 0.1788], ["C", 0.5, 1.0, 0.1788], ["C", 0.6667, 0.3333, 0.1788], ["C", 0.8333, 0.6667, 0.1788], ["C", 0.8333, 0.1667, 0.1788], ["Si", 1.0, 0.5, 0.2202], ["Si", 0.1667, 0.8333, 0.2202], ["Si", 0.0, 0.0, 0.2202], ["Si", 0.1667, 0.3333, 0.2202], ["Si", 0.3333, 0.6667, 0.2202], ["Si", 0.3333, 0.1667, 0.2202], ["Si", 0.5, 0.5, 0.2202], ["Si", 0.6667, 0.8333, 0.2202], ["Si", 0.5, 1.0, 0.2202], ["Si", 0.6667, 0.3333, 0.2202], ["Si", 0.8333, 0.6667, 0.2202], ["Si", 0.8333, 0.1667, 0.2202], ["C", 0.1667, 0.6667, 0.234], ["C", 0.3333, 0.0, 0.234], ["C", 0.1667, 0.1667, 0.234], ["C", 0.3333, 0.5, 0.234], ["C", 0.5, 0.8333, 0.234], ["C", 0.5, 0.3333, 0.234], ["C", 0.6667, 0.6667, 0.234], ["C", 0.8333, 0.0, 0.234], ["C", 0.6667, 0.1667, 0.234], ["C", 0.8333, 0.5, 0.234], ["C", 0.0, 0.8333, 0.234], ["C", 0.0, 0.3333, 0.234], ["H", 0.1667, 0.6667, 0.2574], ["H", 0.3333, 0.0, 0.2574], ["H", 0.1667, 0.1667, 0.2574], ["H", 0.3333, 0.5, 0.2574], ["H", 0.5, 0.8333, 0.2574], ["H", 0.5, 0.3333, 0.2574], ["H", 0.6667, 0.6667, 0.2574], ["H", 0.8333, 0.0, 0.2574], ["H", 0.6667, 0.1667, 0.2574], ["H", 0.8333, 0.5, 0.2574], ["H", 0.0, 0.8333, 0.2574], ["H", 0.0, 0.3333, 0.2574], ["O", 0.8748, 0.679, 0.7986], ["O", 0.6094, 0.4664, 0.7463], ["O", 0.9973, 0.463, 0.6336], ["O", 0.1054, 0.53, 0.9069], ["O", 0.4589, 0.5766, 0.6911], ["O", 0.592, 0.8645, 0.833], ["O", 0.643, 0.3045, 0.9633], ["O", 0.3948, 0.7351, 0.7395], ["La", 0.5179, 0.9003, 0.929], ["La", 0.9515, 0.1102, 0.8577], ["O", 0.0583, 0.8536, 0.681], ["La", 0.4025, 0.5126, 0.7413], ["La", 0.638, 0.7431, 0.8735], ["O", 0.1919, 0.1259, 0.8542], ["O", 0.336, 0.1575, 0.6334], ["La", 0.0447, 0.5769, 0.6776], ["La", 0.2852, 0.49, 0.9277], ["O", 0.8627, 0.5937, 0.702], ["La", 0.0936, 0.8856, 0.8282], ["O", 0.8655, 0.8725, 0.8462], ["O", 0.3505, 0.17, 0.9627], ["Be", 0.0295, 0.8499, 0.6465], ["O", 0.6441, 0.2535, 0.7281], ["O", 0.0434, 0.9147, 0.9113], ["La", 0.8694, 0.5508, 0.7547], ["Be", 0.3283, 0.0118, 0.6454], ["O", 0.0057, 0.982, 0.6348], ["Be", 0.2273, 0.6833, 0.731], ["O", 0.1889, 0.2873, 0.7175], ["Be", 0.2178, 0.8994, 0.69], ["La", 0.8961, 0.3176, 0.9228], ["O", 0.2038, 0.4874, 0.827], ["Be", 0.9956, 0.319, 0.647], ["O", 0.1783, 0.8617, 0.6336], ["O", 0.0143, 0.6644, 0.8533], ["La", 0.2157, 0.6479, 0.8618], ["O", 0.152, 0.829, 0.9635], ["La", 0.097, 0.1252, 0.7605], ["La", 0.5979, 0.4202, 0.9224], ["O", 0.3936, 0.3879, 0.897], ["La", 0.4524, 0.7819, 0.6781], ["O", 0.3193, 0.6657, 0.6373], ["O", 0.9878, 0.3067, 0.6825], ["Be", 0.1191, 0.8446, 0.7587], ["O", 0.5516, 0.0327, 0.7853], ["La", 0.3587, 0.3758, 0.8281], ["La", 0.7797, 0.4868, 0.8369], ["Be", 0.9375, 0.7704, 0.7042], ["O", 0.326, 0.304, 0.779], ["O", 0.9814, 0.4926, 0.9625], ["La", 0.9993, 0.6849, 0.9261], ["O", 0.6721, 0.8331, 0.6391], ["O", 0.5243, 0.5282, 0.9636], ["O", 0.9557, 0.2502, 0.749], ["O", 0.4724, 0.6259, 0.7879], ["O", 0.8199, 0.6777, 0.9646], ["O", 0.7363, 0.9865, 0.9007], ["La", 0.7119, 0.0806, 0.7434], ["O", 0.1378, 0.3141, 0.6345], ["O", 0.6715, 0.8259, 0.9646], ["O", 0.4753, 0.0017, 0.6353], ["O", 0.1448, 0.7134, 0.7597], ["La", 0.2555, 0.1308, 0.9019], ["La", 0.376, 0.7799, 0.7887], ["O", 0.3514, 0.6841, 0.9625], ["La", 0.7126, 0.7693, 0.8016], ["O", 0.5231, 0.2609, 0.8262], ["O", 0.6768, 0.3594, 0.6356], ["O", 0.8047, 0.4575, 0.9024], ["La", 0.8646, 0.0234, 0.6699], ["Be", 0.672, 0.6802, 0.9526], ["La", 0.6077, 0.1912, 0.6723], ["O", 0.2381, 0.7754, 0.7013], ["O", 0.7824, 0.3753, 0.7901], ["Be", 0.8503, 0.8512, 0.7345], ["O", 0.8842, 0.6937, 0.6353], ["Be", 0.0703, 0.3464, 0.7151], ["O", 0.8275, 0.1472, 0.9633], ["La", 0.5712, 0.0667, 0.8392], ["O", 0.3484, 0.0372, 0.6799], ["O", 0.8329, 0.2431, 0.8428], ["La", 0.5042, 0.2296, 0.7765], ["La", 0.6742, 0.5945, 0.6682], ["O", 0.8437, 0.1774, 0.6349], ["O", 0.9864, 0.8288, 0.7388], ["O", 0.4828, 0.13, 0.9166], ["La", 0.8995, 0.986, 0.9342], ["O", 0.6055, 0.5609, 0.84], ["O", 0.6941, 0.6853, 0.9188], ["La", 0.9852, 0.3436, 0.7999], ["O", 0.3128, 0.8743, 0.8361], ["O", 0.8084, 0.9236, 0.7574], ["Be", 0.6024, 0.37, 0.7204], ["O", 0.0452, 0.2005, 0.9072], ["O", 0.4169, 0.7163, 0.8959], ["Be", 0.4832, 0.147, 0.9515], ["O", 0.0238, 0.1576, 0.8068], ["O", 0.1314, 0.5144, 0.7215], ["O", 0.4808, 0.4817, 0.635], ["O", 0.1979, 0.9778, 0.7782], ["O", 0.1582, 0.3229, 0.9638], ["O", 0.4917, 0.0181, 0.9672], ["La", 0.3082, 0.3158, 0.6699], ["O", 0.5369, 0.3605, 0.6905], ["O", 0.8098, 0.8164, 0.7021], ["O", 0.6631, 0.0112, 0.6936]]}, "definitions": "The barrier for holes is the channel's valence edge less the insulator's, and that for electrons is the insulator's conduction edge less the channel's. By our own rule, the glass's valence edge passes over one filled level for every 20 anions, which in oxides usually puts it 0.2 to 0.7 eV under the highest, and with nitrogen can put it further. Its conduction edge passes over up to as many empty levels that are spread over fewer than ten atoms.", "run_times": ["r²SCAN and HSE06 on the channel's crystal (8 atoms): 8 s on 16 vCPUs (Intel Xeon).", "melt, quench and vibrations of the glass with PET-MAD, 6 runs (101 atoms): 2,463 to 2,629 s each on 4 vCPUs (AMD EPYC).", "r²SCAN relaxation of the glass in the DFT code, 6 runs (101 atoms): 337 to 591 s each on 16 vCPUs (AMD EPYC, Intel Xeon).", "levels of the glass in the DFT code, once with HSE06 and twice with dielectric-dependent PBE0, 6 runs (101 atoms): 236 to 787 s each on 16 vCPUs (AMD EPYC, Intel Xeon).", "melt and quench of the insulator on the channel with PET-MAD, 10 runs (274 atoms): 826 to 1,946 s each on 16 vCPUs (AMD EPYC, Intel Xeon).", "r²SCAN relaxation of the stack in the DFT code, 10 runs (370 atoms): 207 to 620 s each on 16 vCPUs (AMD EPYC, Intel Xeon)."]}